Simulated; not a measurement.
{"formula": "C3H4LiN7O", "space_group": "P-1", "property": "orbital make-up of the electronic states", "method": {"name": "r²SCAN+rVV10, with Löwdin's projections of the states", "program": "our DFT code", "known_error": "In our tests on 61 crystals, our DFT code and VASP agreed within 0.05 eV on a centre and 1 point on a share nine times in ten, but another choice of orbitals often changes a share by 10 to 60% of itself, and typically moves a centre by 0.1 eV, or by 0.3 for an early metal's d and 0.7 for a metal's p."}, "notes": ["Our DFT code projects the states on free atoms' orbitals, made orthogonal by Löwdin's method, and our own script averages over energy, so counts and shares are approximate.", "A shell's centre is the mean energy of the middle 80% of its filled states, over all its element's atoms, and its marks are the means around their 10% and 90% points. Its count includes its share of the bonds, so a formally empty shell has one too.", "Energies are from the valence-band top, and states are counted down to −12 eV. A shell may have gaps between its marks, so its centre is a mean and needn't be a level. Weight in a distant band can pull a mark far out, and the centre too.", "The shares of the highest filled and the lowest empty state are means over any states that are degenerate with them. Those within 0.3 eV can differ, since a flatter band nearby can outweigh that state.", "The rest of the states lies in shells that aren't named, such as most elements' outer s, or in no orbital, as between the atoms. Most metals' empty p shells aren't projected on, so their neighbours' counts and shares take in part of that weight.", "The remaining notes are on the crystal's structure and ground state.", "The gap in r²SCAN+rVV10 is typically 20 to 30% too narrow, by our tests."], "caution": "Some of these results are doubtful; see the notes after them.", "structure": {"cell": {"a": 3.385, "b": 9.813, "c": 10.438, "alpha": 115.7, "beta": 89.79, "gamma": 99.26}, "sites": [["Li", "2i", 0.0112, 0.3208, 0.0007], ["C", "2i", 0.0815, 0.7614, 0.3146], ["C", "2i", 0.2056, 0.5496, 0.3126], ["C", "2i", 0.2854, 0.7755, 0.5478], ["O", "2i", 0.4545, 0.2152, 0.0009], ["N", "2i", 0.0266, 0.6554, 0.1828], ["N", "2i", 0.1058, 0.5213, 0.1815], ["N", "2i", 0.1945, 0.6998, 0.4006], ["N", "2i", 0.2611, 0.9222, 0.6256], ["N", "2i", 0.37, 0.9456, 0.7574], ["N", "2i", 0.4025, 0.707, 0.6227], ["N", "2i", 0.4531, 0.8191, 0.7557], ["H", "2i", 0.0414, 0.8796, 0.3529], ["H", "2i", 0.29, 0.4699, 0.3493], ["H", "2i", 0.4156, 0.114, 0.9153], ["H", "2i", 0.4645, 0.1954, 0.0865]], "relaxed_in": "r²SCAN+rVV10", "starting_structure": "a measured one from the Crystallography Open Database"}, "values": {"filled_shells": {"C 2p": {"electrons_per_atom": 2.4, "centre_eV": -5.63, "lower_mark_eV": -10.6, "upper_mark_eV": -0.9}, "O 2p": {"electrons_per_atom": 5.1, "centre_eV": -3.66, "lower_mark_eV": -7.3, "upper_mark_eV": -1.5}, "N 2p": {"electrons_per_atom": 3.4, "centre_eV": -4.03, "lower_mark_eV": -10.2, "upper_mark_eV": -0.9}, "H 1s": {"electrons_per_atom": 0.5, "centre_eV": -6.79, "lower_mark_eV": -9.7, "upper_mark_eV": -4.4}}, "shares_within_0.3_eV_of_the_valence_band_top_percent": {"N 2p": 74, "C 2p": 25, "the rest": 1}, "shares_within_0.3_eV_of_the_conduction_band_bottom_percent": {"C 2p": 52, "N 2p": 42, "the rest": 5}, "shares_of_the_highest_filled_state_percent": {"N 2p": 74, "C 2p": 25, "the rest": 1}, "shares_of_the_lowest_empty_state_percent": {"C 2p": 52, "N 2p": 42, "the rest": 6}}, "ground_state": {"method": "r²SCAN+rVV10", "program": "our DFT code", "energy_above_hull_meV_per_atom": 234, "magnetic_order": "none"}, "notes_on_the_results": {"notes": ["What a shell has below the lowest energy that is counted, as in the 2s bands of N, O and F, is left out, so its count can be short. That limit may run through a band here, so the marks and centres of C 2p and N 2p may depend on it."]}, "run_times": {"this_property": ["Our DFT code, r²SCAN+rVV10 single point with density of states (32 atoms, 72 k-points, 714-point k-mesh for the density of states): 61 s on 16 vCPUs (AMD EPYC)."]}}